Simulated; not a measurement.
{"fragment": "H", "formula": "H", "covered_by": "Al(CH3)*, 2 in the cell, or 2.0 a nm²", "face": "RhAl(110)", "about": "Part of a network of reactions for the thermal atomic layer deposition of RhAl on itself. The slab was cut from the crystal at rev-vdW-DF2's lattice (a = 2.990 Å), and is 6.4 Å thick, with its lowest 50% of atoms held and Al and Rh outermost. In rev-vdW-DF2 it had the lowest surface energy of 8 endings of 5 low-index faces that aren't polar, each in its smallest cell, at chemical potentials midway between those of the film's equilibria with its two neighbouring solids. In rev-vdW-DF2's tests of this slab with Cl, CO and an adatom, a finer k-mesh than the energies' moved an energy of adsorption by up to 0.04 eV (2.3%), a wider cell (where the site was the same) by 0.009 eV (0.5%), and more held layers by 0.06 eV (3.7%), where the percentages are of those energies' mean size.", "method": "Plane-wave PAW DFT in our DFT code. rev-vdW-DF2 made the structures and vibrations, from starts that learned potentials proposed, and r²SCAN+rVV10, optB88-vdW and RPBE are single points on those structures. optB88-vdW is close kin to rev-vdW-DF2, so their agreement shows little. RPBE has no dispersion, so it binds large fragments too weakly, to the slab and to each other. A star marks what is adsorbed. Energies are electronic, with no zero-point energy unless they say so. PET-MAD ran with D3 dispersion. The slab is Al32Rh32, with its lowest 32 atoms held, in a cell of 1.01 nm² by 25 Å, with a dipole correction. Its k-mesh is 2×2 shifted for structures and 3×3 for energies, which are extrapolated from a Gaussian smearing of 0.2 eV. Each energy had a search for lower electronic states. rev-vdW-DF2's also tested for a magnet, and the other methods have spin only where it found one. In a bond or a structure the slab's atoms are marked (s) and the layer's (l), and z is from the slab's highest atom under the layer alone. Atoms count as bonded within 1.22 times the sum of their covalent radii plus 0.1 Å, and hollows of different stacking aren't told apart. Wavenumbers are with the slab held still, so by the reduced mass the stretch of a bond to one of its atoms is too low, by up to about half where that atom is much the lighter. The layer is held still too, so the stretch of a heavy atom's bond to one of its light atoms can be several times too low. The layer's copies are spectators, and whatever the equation names is added to them. Every structure has that same count, which stay whole on the slab but are arranged anew, and its energy is taken against the layer alone, as its own search arranged it, which needn't be the lowest way. What is added can squeeze the spectators into the rest of a small cell, which can cost more than on a wide face at this coverage. Only a metal atom that is added, bare or in a complex, may bond to spectators, and not if one of its ligands is their like. Any other bond to one counts as another species, and so as another step. Whether such a layer would form, or last at a process's temperature, isn't tested here.", "the_layer_alone_in_rev-vdW-DF2": {"copies_by_their_bonds": {"Al to 2 Al and 2 Rh": 2}}, "known_errors": ["Against 9 binding energies of H, O and small molecules on Ru, Rh and Ir, derived from measurements, the mean absolute error was 0.33 eV (29% of the mean size) in rev-vdW-DF2, 0.49 (43%) in r²SCAN+rVV10, 0.33 (29%) in optB88-vdW and 0.29 (25%) in RPBE. In rev-vdW-DF2, all of them were too strong. RPBE's error is mostly that of NH₃ and two alkanes, which it binds too weakly or not at all. In rev-vdW-DF2, 7 differences between them of over 0.2 eV (0.61 on average) were 25% off, and 100% had the right sign. So rev-vdW-DF2 missed our pass mark (0.2 eV and 25%, with differences under 50% off and 85% right in sign). Trends between faces are barely tested. No measured case had a halogen, a precursor or a large ligand, or was on Mo or a compound.", "That check is of clean faces. Among spectators only two values were checked, water's binding among O on Ru and CO's barrier to burning among O on Rh (with 0.44 of a layer, against the measured 0.5), and the mean absolute error was 0.18 eV (20% of the mean size) in rev-vdW-DF2, 0.33 (37%) in r²SCAN+rVV10, 0.18 (21%) in optB88-vdW and 0.27 (30%) in RPBE. These are too few for a pass.", "A lower arrangement may exist. A fragment that is no step's reactant has seldom had such a start.", "Of 161 random states and tops on covered faces, a search twice as long from another seed found one lower by over 0.1 eV for 29 (18%), by 1.12 eV at most, and only a higher one for 25. It found one for 1 of the 2 that had none.", "In 14 random cases with no spin in the narrower cells, VASP's r²SCAN+rVV10 gave the saddles' heights over their two ends within 0.008 eV of this program's on average (1.0% of their mean size), and 0.04 eV at worst."], "search": "The learned potential PET-MAD relaxed 72 starts, and then 48 changes to the lowest. Some were set aside, as a spectator broke up (5 starts). Another learned potential relaxed the lowest again. DFT relaxed 5 of the proposed structures.", "reaction": "0.5 H2(g) → H*", "its_energy_eV": {"covered": {"rev-vdW-DF2": -0.49, "r²SCAN+rVV10": -0.62, "optB88-vdW": -0.42, "RPBE": -0.36, "range": "0.26 eV, 55% of their mean size (0.20 eV without RPBE)", "signs": "agree"}, "clean": {"rev-vdW-DF2": -0.49, "r²SCAN+rVV10": -0.6, "optB88-vdW": -0.43, "RPBE": -0.37}}, "rise_from_the_clean_face_eV": {"rev-vdW-DF2": 0.01, "r²SCAN+rVV10": -0.02, "optB88-vdW": 0.02, "RPBE": 0.0, "range": "0.04 eV, of values near zero (0.04 eV without RPBE)", "signs": "too near zero to tell"}, "in_rev-vdW-DF2": {"bonded": "H to 2 Rh", "bonded_on_the_clean_face": "H to 1 Al and 2 Rh", "bonds_to_the_slab_Å": {"H1–Rh(s)": [1.8, 1.87]}, "bader_charge_e": -0.31, "work_function_eV": {"the_layer_alone": 4.54, "with_it": 4.49}, "wavenumbers_cm-1": "391 819 1130", "to_the_nearest_spectators_Å": ["H1–Al(l) 3.19", "H1–Al(l) 4.97"], "structure_Å": "H1 0.00 0.00 0.90; Rh(s) -0.58 -1.38 -0.22; Rh(s) 1.13 0.98 -0.12; Al(l) 2.04 2.28 1.79; Al(l) -1.48 4.66 1.77"}, "run_times": ["a search for a fragment's layers with the learned potential PET-MAD (124 atoms): 4,062 s on 16 vCPUs (AMD EPYC).", "anneals by molecular dynamics, and relaxations with a learned potential, and not DFT (74 atoms): 90 s on one shared H100.", "relaxations with a learned potential, and not DFT, 2 runs (74 to 75 atoms): 1 s each on one shared H100.", "rev-vdW-DF2 relaxation of a slab in our DFT code, 9 runs (74 to 75 atoms): 68 to 211 s each on 16 vCPUs (AMD EPYC, Intel Xeon).", "rev-vdW-DF2 single point on a slab in our DFT code, with a search for lower electronic states, 4 runs (74 to 75 atoms): 25 to 279 s each on 16 vCPUs (AMD EPYC).", "a search for a fragment's poses with the learned potential PET-MAD (65 atoms): 48 s on 16 vCPUs (Intel Xeon).", "a search for a fragment's poses among spectators with the learned potential PET-MAD (75 atoms): 129 s on 16 vCPUs (Intel Xeon).", "r²SCAN+rVV10 single point on a slab in our DFT code, with a search for lower electronic states, 2 runs (74 to 75 atoms): 135 to 283 s each on 16 vCPUs (AMD EPYC, Intel Xeon).", "optB88-vdW single point on a slab in our DFT code, with a search for lower electronic states, 2 runs (74 to 75 atoms): 46 to 67 s each on 16 vCPUs (AMD EPYC, Intel Xeon).", "RPBE single point on a slab in our DFT code, with a search for lower electronic states, 2 runs (74 to 75 atoms): 28 to 41 s each on 16 vCPUs (AMD EPYC).", "rev-vdW-DF2 force constants of an adsorbate by finite differences in our DFT code (75 atoms): 127 s on 16 vCPUs (Intel Xeon)."]}